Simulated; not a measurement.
{"formula": "Bi6AsO12", "space_group": "R-3", "property": "Bader charges", "method": {"name": "r²SCAN, with Bader's analysis of the density", "program": "our DFT code", "known_error": "In our tests on over 100 crystals, our DFT code's and VASP's mean charges of an element differed by 0.01 e in the median, and by about 0.3 e at most, in perchlorates, where our DFT code's match a calculation with all the electrons."}, "notes": ["A Bader charge is not an oxidation state: in a salt it's usually smaller, and in an alloy it also counts how the atoms share the space.", "Our own script averages the atoms' charges, and gives any maximum of the density on a bond between two like atoms of a non-metal or metalloid to those atoms.", "Electrons between the atoms, as in an electride, count as an atom's unless the density has a maximum there.", "The values leave out spin–orbit coupling."], "values": {"mean_charges_e": {"Bi": 1.99, "As": 2.81, "O": -1.23}, "mean_basin_volumes_Å3": {"Bi": 18.0, "As": 6.3, "O": 13.7}}, "structure": {"cell": {"a": 10.221, "c": 9.262}, "sites": [["Bi", "18f", 0.0488, 0.244, 0.6619], ["As", "3a", 0, 0, 0], ["O", "18f", 0.0404, 0.2073, 0.3914], ["O", "18f", 0.0426, 0.1693, 0.889]], "relaxed_in": "r²SCAN", "starting_structure": "a calculated one from the Alexandria database"}, "ground_state": {"method": "r²SCAN", "program": "our DFT code", "energy_above_hull_meV_per_atom": 111, "magnetic_order": "none"}, "notes_on_the_results": {"notes": ["The remaining notes are on the crystal's structure and ground state.", "The ground state's Fermi level lies about 0.2 eV below a gap of about 2.8 eV, with 1 hole between them for every 19 atoms."]}, "run_times": {"this_property": ["Our DFT code, r²SCAN single point with Bader charges (19 atoms, 325 k-points): 12 s on 16 vCPUs (AMD EPYC)."]}}